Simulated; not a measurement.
{"formula": "SrMnSeO6", "space_group": "P312", "property": "magnetic ground state among collinear orders", "method": {"name": "r²SCAN+U (U = 1.7 eV on Mn)", "program": "dft", "known_error": "On oxides and halides with a U in our tests, it told rightly whether a magnet has a net moment or is an antiferromagnet in 158 of 184, missed measured ordered moments by 0.3 μB on average, and gave an order to 10 of 11 that really have none. Its competing phases and elements may have used one too. Put on one zero, their energies agreed within 0.13 meV per atom in nine of ten, but about one magnetic run in fifty ended in another state."}, "notes": ["The moments are spins alone, and a site's is that within a sphere whose radius is about 0.4 of its atom's shortest bond.", "In our tests on oxides, the gap in r²SCAN with a U missed measured ones by 0.5 eV on average, and was about as often too wide as too narrow.", "The nearest spins form triangles, whose three spins can't all be opposed. So a non-collinear order, which this search leaves out, may be lower."], "caution": "Some of these results are doubtful; see the notes after them.", "values": {"magnetic_order": "antiferromagnetic", "kind_of_order_is_decided_in_this_method": true, "net_moment_μB_per_formula_unit": 0.0, "site_moments_μB": {"Mn": [2.58, -2.58]}, "list_of_orders": [{"order": "spins opposed in 2/3 of the Mn–Mn pairs at 4.91 Å and half at 5.41 Å", "energy_meV_per_magnetic_atom": -1.1}, {"order": "the ground state's order (spins opposed in 2/3 of the Mn–Mn pairs at 4.91 Å and none at 5.41 Å)", "energy_meV_per_magnetic_atom": -1.1}, {"order": "spins opposed in 2/3 of the Mn–Mn pairs at 4.91 Å and all at 5.41 Å", "energy_meV_per_magnetic_atom": -1.0}, {"order": "spins opposed in none of the Mn–Mn pairs at 4.91 Å and all at 5.41 Å", "energy_meV_per_magnetic_atom": 0.0}, {"order": "parallel spins", "energy_meV_per_magnetic_atom": 0}]}, "structure": {"cell": {"a": 4.91, "c": 5.411}, "sites": [["Sr", "1a", 0, 0, 0], ["Mn", "1d", "1/3", "2/3", 0.5], ["Se", "1f", "2/3", "1/3", 0.5], ["O", "6l", 0.3873, 0.0145, 0.6902]], "relaxed_in": "r²SCAN+U (U = 1.7 eV on Mn)", "starting_structure": "a calculated one, made by putting other elements into a structure from the Materials Project or the Crystallography Open Database and relaxing it with the learned potential PET-OMat"}, "ground_state": {"method": "r²SCAN+U", "program": "dft", "energy_above_hull_meV_per_atom": 81}, "notes_on_the_results": {"notes": ["By their coarse meshes of k-points, the list's energies can be several meV off.", "Spins are opposed in 2/3 of the Mn–Mn pairs at 4.91 Å and in none at 5.41 Å. The spins form alternating (100) layers, 4.3 Å apart.", "This is the lowest state found from six collinear starts. The list's distances and energies, per Mn, are from rougher runs with fewer k-points, on the structure relaxed from parallel spins. With the full k-points, and relaxed only where that promised a gain, this state lies 1.1 meV per Mn below parallel spins. Relaxing this order promised next to no gain, so its structure is the one to which the parallel start relaxed. The list leaves out the state without moments, which lies at +3001."]}}